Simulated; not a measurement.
{"material": "amorphous Hf₈₅Lu₉Sr₆ oxynitride with 50% N", "nominal_atomic_percent": {"Hf": 33.78, "Lu": 3.58, "N": 30.13, "O": 30.13, "Sr": 2.38}, "how_its_cells_were_made": "The learned potential PET-MAD-S 1.6 cooled 6 melts of about 101 atoms (starting temperature 4400 to 4500 K) at 97 to 300 K/ps, with its pressure corrected to DFT's, to 45% of their starting temperature, and then to 300 K in a few ps. VASP, in r²SCAN+rVV10 without spin, then relaxed each glass's atoms and volume at 0 K. Springs kept the hot anions from pairing. So fast a quench leaves more disorder than a real glass has, and the composition may really crystallise or unmix.", "cell": "Number 5 of 6. One cell's values scatter about the glass's.", "atoms_in_the_cell": {"Hf": 34, "Lu": 4, "N": 30, "O": 31, "Sr": 2}, "structure": {"method": "A learned potential's quench, last relaxed in r²SCAN+rVV10 by our DFT code.", "cubic_cell_side_angstrom": 11.011, "positions_angstrom": {"Hf": [[0.37, 1.47, 7.24], [7.93, 7.69, 8.02], [1.47, 0.91, 1.24], [1.4, 7.86, 3.49], [6.21, 2.78, 4.83], [5.76, 7.95, 5.68], [9.61, 5.5, 2.02], [6.52, 5.52, 2.39], [5.31, 4.69, 7.64], [8.21, 10.56, 6.47], [8.44, 4.79, 6.34], [2.66, 2.73, 5.56], [8.82, 0.54, 10.01], [0.46, 4.92, 7.16], [4.25, 2.91, 2.37], [8.71, 5.41, 10.16], [0.68, 10.49, 4.91], [6.14, 3.39, 10.72], [3.05, 10.63, 7.13], [4.43, 8.0, 2.41], [9.87, 10.59, 1.96], [0.09, 2.84, 10.18], [3.53, 1.85, 9.68], [0.78, 4.61, 4.18], [3.92, 5.4, 4.58], [6.13, 1.62, 7.65], [8.82, 2.6, 1.32], [5.36, 9.55, 9.02], [7.35, 8.68, 0.83], [6.99, 10.89, 3.62], [10.33, 8.17, 10.76], [0.22, 8.59, 7.41], [2.22, 9.05, 10.57], [9.83, 2.06, 4.32]], "Lu": [[5.15, 6.49, 10.5], [4.85, 0.16, 1.08], [3.91, 10.79, 3.99], [3.0, 6.96, 7.5]], "N": [[3.41, 8.88, 8.67], [9.08, 9.79, 0.03], [6.07, 7.21, 1.36], [8.57, 1.12, 2.81], [0.36, 2.9, 5.63], [10.2, 4.37, 0.15], [0.2, 6.22, 3.02], [8.91, 6.96, 0.69], [3.01, 6.58, 3.18], [5.5, 1.49, 3.31], [5.5, 9.78, 2.68], [2.62, 3.62, 3.61], [9.27, 8.86, 7.06], [4.66, 0.36, 8.36], [6.69, 0.87, 5.73], [4.58, 3.28, 6.1], [2.11, 5.04, 5.89], [10.31, 1.36, 0.5], [4.72, 2.15, 0.42], [4.67, 6.33, 6.34], [5.41, 4.25, 3.56], [0.97, 10.48, 7.13], [7.63, 1.95, 10.77], [9.92, 0.46, 5.68], [7.41, 6.52, 6.47], [7.67, 4.37, 1.08], [5.06, 3.02, 8.92], [1.9, 2.53, 10.96], [1.04, 8.38, 5.45], [2.44, 0.65, 5.27]], "O": [[0.76, 10.07, 0.86], [3.03, 10.97, 10.84], [6.98, 3.53, 7.05], [0.31, 0.82, 3.12], [9.36, 4.76, 8.12], [6.15, 10.11, 10.82], [2.42, 1.6, 7.76], [2.76, 9.31, 2.95], [3.71, 7.93, 0.41], [6.49, 9.07, 7.41], [5.53, 7.03, 3.92], [4.83, 4.75, 0.87], [8.22, 9.47, 2.51], [6.72, 5.14, 9.47], [10.17, 1.44, 8.8], [1.09, 7.49, 0.43], [10.24, 5.42, 5.59], [0.58, 9.04, 9.37], [3.13, 1.04, 2.34], [8.21, 5.88, 3.4], [7.39, 9.37, 4.99], [4.26, 9.42, 5.79], [0.79, 3.4, 8.36], [7.65, 0.39, 8.29], [3.92, 5.68, 8.9], [10.26, 3.6, 2.93], [10.8, 9.31, 3.32], [9.48, 7.12, 9.21], [6.65, 7.89, 9.7], [0.92, 6.67, 7.97], [8.27, 3.29, 4.86]], "Sr": [[2.14, 5.41, 0.98], [9.22, 7.74, 4.54]]}}, "density": {"method": "The volume that VASP's r²SCAN+rVV10 gave after the learned potential's quench.", "known_error": "It was 4% from the measured density (root mean square) in 45 oxide glasses and dense films.", "g_per_cm3": 9.78}, "thermal_conductivity": {"method": "Calculated by the harmonic theory of Allen and Feldman, in r²SCAN+rVV10 without spin, by our plane-wave PAW DFT code. That relaxed the cell's atoms again at its volume, to 0.003 eV/Å, and found its force constants by perturbation theory, at 500 eV and Γ. They were interpolated to 4×4×4 wavevectors, with the long-ranged forces of the Born charges. A mode's diffusivity sums its couplings to the others by the heat flux, and we gave that sum's delta function a Gaussian's standard deviation of 1.1 meV, which is four spacings of the lower half of the modes. The modes have Bose–Einstein statistics, and the structure is frozen at every temperature. Anharmonicity, the long free paths of sound waves, any electrons' heat and a film's interfaces are left out.", "known_error": "It usually reads low, and it failed its check on films. For about 55 bulk oxide glasses at room temperature, it gave a median 0.8 of the measured value, and 0.65 to 1.1 for eight in ten. About a quarter of those were measured as diffusivities, which we multiplied by our own heat capacities. For 19 oxide and nitride films the median was 0.8 too, but that range was 0.5 to 1.6, and it predicted the changes between one laboratory's films no better than assuming none. In–Zn and In–Ga–Zn oxides read 0.45 to 0.75, and no oxide of Hf or Zr could be checked. Other temperatures are nearly unchecked, and the cold values can be much lower still, as Si₃N₄'s was at 100 K.", "at_300_k_w_per_m_k": 0.809, "along_x_y_and_z_at_300_k_w_per_m_k": [0.833, 0.797, 0.798], "by_temperature_w_per_m_k": {"100 K": 0.421, "150 K": 0.562, "200 K": 0.67, "250 K": 0.751, "300 K": 0.809, "400 K": 0.884, "500 K": 0.925, "600 K": 0.951}}, "dielectric_response": {"method": "Perturbation theory in r²SCAN+rVV10 by our DFT code, on a shifted 2×2×2 mesh, with the ions' part from the harmonic modes at Γ. One soft mode can dominate that part in a cell.", "known_error": "These weren't themselves checked against measurements. In 356 oxide cells both constants were a median 2% above those of a method in VASP, whose static constant erred by about 25% against measured oxides. That one was 1.6 to 1.8 times too high for five of nine films with much La or Zr, and only 0.4 to 0.6 of the four highest measured constants, those of Nb₂O₅, SrTa₂O₆, LaLuO₃ and a bismuth borate.", "electronic_dielectric_constant": 5.84, "static_dielectric_constant": 25.6, "mean_born_charges_e": {"Hf": 4.82, "Lu": 3.67, "N": -3.35, "O": -2.69, "Sr": 2.66}}, "notes_on_the_results": {"remarks": ["1 of the 6 melts showed Bragg peaks at first, and ended amorphous only when cooled again, faster."]}, "run_times": ["r²SCAN+rVV10 relaxation, perturbation theory with a field and Allen–Feldman sums in our DFT code (101 atoms): 1,374 s on 16 vCPUs (AMD EPYC)."]}